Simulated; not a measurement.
{"formula": "KInP2O7", "space_group": "P2_1/c", "property": "relaxed structure and formation energy", "method": {"name": "r²SCAN", "program": "dft", "known_error": "On oxides and halides in our tests, it missed measured formation enthalpies by 0.07 eV per atom and volumes by 1% on average. Its competing phases and elements may have used any of our builds. Put on one zero, their energies agreed within 0.13 meV per atom in nine of ten, but about one magnetic run in fifty ended in another state."}, "notes": ["A learned potential took the relaxation's first steps, and DFT finished it. No distortion of lower symmetry was looked for, except any that an order of spins or orbitals brings, so the crystal may be unstable against one.", "The hull is built from a list of measured and predicted phases of these elements, in the same method. Most of those were relaxed by a learned potential and then loosely by DFT, which in a few left the potential's cell as it was.", "A label such as P1 counts that element's sites, in the structure's order.", "The formation energy is relative to bcc K, tetragonal In, black P (measured enthalpies usually start from red P or else from white P, which lies higher) and O₂ molecules.", "Our list of phases has no other structure of this formula, so none was compared.", "The gap in r²SCAN is typically 20 to 30% too narrow, by our tests."], "structure": {"cell": {"a": 7.421, "b": 10.495, "c": 8.462, "beta": 106.81}, "sites": [["K", "4e", 0.1717, 0.1781, 0.0604], ["In", "4e", 0.2351, 0.5983, 0.2576], ["P", "4e", 0.1293, 0.6013, 0.8227], ["P", "4e", 0.4446, 0.6411, 0.6945], ["O", "4e", 0.0109, 0.0027, 0.2156], ["O", "4e", 0.0689, 0.7316, 0.7448], ["O", "4e", 0.1285, 0.5968, 0.999], ["O", "4e", 0.3235, 0.6075, 0.5229], ["O", "4e", 0.3427, 0.5757, 0.8192], ["O", "4e", 0.3586, 0.0846, 0.7611], ["O", "4e", 0.4623, 0.717, 0.2359]], "relaxed_in": "r²SCAN", "before_relaxation": {"source": "a measured one from the Crystallography Open Database", "space_group": "P2_1/c", "cell": {"a": 7.417, "b": 10.407, "c": 8.405, "beta": 106.22}, "sites": [["K", "4e", 0.1788, 0.1799, 0.0565], ["In", "4e", 0.2346, 0.5994, 0.2566], ["P", "4e", 0.1332, 0.5972, 0.8234], ["P", "4e", 0.4449, 0.6407, 0.6901], ["O", "4e", 0.0129, 0.006, 0.2172], ["O", "4e", 0.0739, 0.7297, 0.7453], ["O", "4e", 0.1367, 0.5901, 0.9976], ["O", "4e", 0.3238, 0.6082, 0.5208], ["O", "4e", 0.3435, 0.5707, 0.815], ["O", "4e", 0.3592, 0.0834, 0.7687], ["O", "4e", 0.4616, 0.7177, 0.2342]]}}, "values": {"formation_energy_eV_per_atom": -2.387, "energy_above_hull_meV_per_atom": 0, "cohesive_energy_eV_per_atom": 5.11, "band_gap_eV": 4.84, "gap_is_direct": true, "least_direct_gap_eV": 4.84, "density_g_per_cm3": 3.45, "volume_Å3_per_atom": 14.34, "magnetic_order": "none", "dimensions_of_bonding": 3, "is_polar": false, "nearest_neighbours_Å": {"P–O": 1.49, "In–O": 2.1, "K–O": 2.73}, "neighbours": {"K": "10 O at 2.73 to 3.45 Å [1 more O at 3.61 Å]", "In": "6 O (1 at 2.10, 1 at 2.12 and 4 at 2.15 Å) [InO₆ octahedron, angles 84 to 100°]", "P1 and P2": "4 O at 1.49 to 1.62 Å", "O1 and O2": "1 P at 1.52 to 1.53 Å, 1 In at 2.15 Å (P–O–In 129°) and 2 K at 2.73 to 3.01 Å", "O3 and O4": "1 P at 1.49 to 1.51 Å, 1 In at 2.10 to 2.15 Å (P–O–In 158 to 159°) and 1 K at 3.19 to 3.25 Å", "O5": "2 P at 1.61 and 1.62 Å (126° apart)", "O6": "1 P at 1.52 Å, 1 In at 2.12 Å (P–O–In 137°) and 2 K at 3.11 and 3.37 Å", "O7": "1 P at 1.53 Å, 1 In at 2.15 Å (P–O–In 125°) and 1 K at 2.79 Å"}, "shortest_distances_of_other_pairs_Å": {"K–P": 3.46, "K–In": 3.86}, "lowest_mixture_of_other_formulas": [{"formula": "InPO4", "space_group": "Cmcm", "share_of_atoms": 0.545, "formation_energy_eV_per_atom": -2.253, "structure_is_from": "the Materials Project"}, {"formula": "KPO3", "space_group": "P2_1/c", "share_of_atoms": 0.455, "formation_energy_eV_per_atom": -2.45, "structure_is_from": "the Materials Project"}], "energy_above_that_mixture_meV_per_atom": -45}, "measured": ["Measured at an unlisted temperature: a = 7.417 Å, b = 10.407 Å, c = 8.405 Å and β = 106.22° (Chemistry of Materials, 2004; COD 4000467). The relaxed volume is 1.3% larger. In the measured cell, the relaxed fractional coordinates put every atom within 0.10 Å of its measured place.", "Measured: volume 14.16 Å³/atom (293 K, diffraction)."], "notes_on_the_results": {"notes": ["Through its 6 O, In shares corners with 6 P. Through its 4 O, each P shares corners with 3 In and 1 P (P–O–P 126°). That count leaves out K.", "The relaxed crystal is itself among the listed phases, one from the Materials Project, and the Materials Project or the COD lists a sample in its space group.", "No moments survive from a start with parallel spins.", "The band gap is direct, at Γ. The valence bands are as high at the zone-boundary point k = (0.5, 0, 0), to within 0.01 eV. Here k is in the reciprocal axes of the conventional cell."]}, "run_times": {"relaxation_and_ground_state": ["The learned potential PET-MAD, first guess at the structure, which DFT may not use (44 atoms): 25 s on 4 vCPUs (AMD EPYC).", "r²SCAN single point, 2 runs (44 atoms): 18 s (20 k-points, spin-polarised) and 19 s (60 k-points) on 16 vCPUs (AMD EPYC).", "r²SCAN relaxation (44 atoms, 20 k-points, 7 steps): 24 s on 16 vCPUs (AMD EPYC).", "r²SCAN single point with band energies, 2 runs (44 atoms, 20 k-points): 18 s (bands at 21 k-points) and 33 s (bands at 69 k-points) on 16 vCPUs (AMD EPYC).", "Together these used 32 vCPU-minutes."]}}